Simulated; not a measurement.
{"formula": "ZnF2", "space_group": "Pbcn", "property": "relaxed structure and formation energy", "method": {"name": "r²SCAN", "program": "dft", "known_error": "On oxides and halides in our tests, it missed measured formation enthalpies by 0.07 eV per atom and volumes by 1% on average. Its competing phases and elements may have used any of our builds. Put on one zero, their energies agreed within 0.13 meV per atom in nine of ten, but about one magnetic run in fifty ended in another state."}, "notes": ["A learned potential took the relaxation's first steps, and DFT finished it. No distortion of lower symmetry was looked for, except any that an order of spins or orbitals brings, so the crystal may be unstable against one.", "The hull is built from a list of measured and predicted phases of these elements, in the same method. Most of those were relaxed by a learned potential and then loosely by DFT, which in a few left the potential's cell as it was.", "The formation energy is relative to hcp Zn and F₂ molecules.", "The gap of a halide in r²SCAN is typically 25 to 35% too narrow, by our tests."], "structure": {"cell": {"a": 4.675, "b": 5.659, "c": 5.138}, "sites": [["Zn", "4c", 0, 0.162, 0.25], ["F", "8d", 0.2315, 0.1121, 0.5804]], "relaxed_in": "r²SCAN", "before_relaxation": {"source": "a calculated one from the Materials Project", "space_group": "Pbcn", "cell": {"a": 4.681, "b": 5.656, "c": 5.143}, "sites": [["Zn", "4c", 0, 0.1626, 0.25], ["F", "8d", 0.2315, 0.1115, 0.5806]]}}, "values": {"formation_energy_eV_per_atom": -2.588, "energy_above_hull_meV_per_atom": 0, "cohesive_energy_eV_per_atom": 3.66, "band_gap_eV": 4.43, "gap_is_direct": true, "least_direct_gap_eV": 4.43, "density_g_per_cm3": 5.05, "volume_Å3_per_atom": 11.33, "magnetic_order": "none", "dimensions_of_bonding": 3, "is_polar": false, "nearest_neighbours_Å": {"Zn–F": 1.99}, "neighbours": {"Zn": "6 F (2 at 1.99, 2 at 2.03 and 2 at 2.08 Å) [ZnF₆ octahedron, angles 80 to 100°]", "F": "3 Zn (1 at 1.99, 1 at 2.03 and 1 at 2.08 Å)"}, "shortest_distances_of_other_pairs_Å": {"Zn–Zn": 3.16}, "lowest_mixture_of_other_formulas": [{"formula": "F2", "space_group": "C2/c", "share_of_atoms": 0.667, "formation_energy_eV_per_atom": -0.048, "structure_is_from": "the Materials Project"}, {"formula": "Zn", "share_of_atoms": 0.333}], "energy_above_that_mixture_meV_per_atom": -2556}, "measured": ["Measured on ZnF2 (P42/mnm): band gap 7.0 eV.", "Measured on ZnF2 (P42/mnm): cohesive energy 244.8 kcal/mol.", "Measured on ZnF2 (P42/mnm): cohesive energy 244.8 kcal/mol (experimental atomization energy per formula unit).", "Measured on ZnF2 (P42/mnm): cohesive energy 3.63 eV per atom (heats of formation).", "Measured on ZnF2 (tetragonal, P42/mnm): density 4.84 g/cm³.", "Measured on ZnF2 (tetragonal, P42/mnm): density 4.9 g/cm³.", "Measured on ZnF2 (P42/mnm): formation enthalpy -764 kJ/mol (298 K).", "Measured on ZnF2 (P42/mnm): formation enthalpy -764.4 kJ/mol (298 K, fluorine bomb calorimetry).", "Measured on ZnF2 (P42/mnm): volume 11.56 Å³/atom (diffraction).", "Measured on ZnF2 (P42/mnm): volume 11.55 Å³/atom (diffraction)."], "notes_on_the_results": {"notes": ["Through its 6 F, Zn shares edges with 2 Zn, and corners with 8 Zn (Zn–F–Zn 128°).", "Another structure of this formula, a measured one (COD 2103615) in space group P4_2/mnm, lies 3 meV per atom below the crystal, which counts as a tie, and its volume is about 2% larger.", "The relaxed crystal is itself among the listed phases, one from the Materials Project, and the Materials Project or the COD lists a sample in its space group.", "No moments survive from a start with parallel spins.", "The band gap is direct, at Γ."]}, "run_times": {"relaxation_and_ground_state": ["r²SCAN single point, 2 runs (12 atoms): 7 s (72 k-points, spin-polarised) and 7 s (300 k-points) on 4 vCPUs.", "r²SCAN relaxation (12 atoms, 72 k-points, 4 steps): 7 s on 4 vCPUs (Intel Xeon 6975P-C).", "r²SCAN single point with band energies, 2 runs (12 atoms, 72 k-points): 6 s (bands at 36 k-points) and 8 s (bands at 114 k-points) on 4 vCPUs (AMD EPYC 9R45).", "Together these used 2.3 vCPU-minutes."]}}